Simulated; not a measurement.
{"formula": "BaMoCoP2", "space_group": "I-4m2", "property": "magnetic moments under pressure", "method": {"name": "r²SCAN, from cells of slightly less and more volume with the shape and atoms relaxed, at 0 K", "program": "dft", "known_error": "In our tests of r²SCAN on three strongly magnetic metals, the net moment's fall with pressure was within 12% of the measured one in two of them, but three times too small in YFe₂, and in 29 crystals whose d ln m/d ln V was 1 or more, another meta-GGA found no magnetic order in half, and typically differed by a factor of two in the rest."}, "notes": ["The remaining notes are on the crystal's structure and ground state.", "r²SCAN puts the magnetic metals Cr, Fe and Co too low in energy beside many of their compounds, so one that has been made can seem unstable, most of all where that element is among its competing phases.", "r²SCAN can give a metal moments that are too large, or that the real one lacks, and can choose the wrong order."], "values": {"log_moment_slope_with_log_volume": 0.96, "hydrostatic_bulk_modulus_GPa": 84.1}, "structure": {"cell": {"a": 3.914, "c": 12.977}, "sites": [["Ba", "2a", 0, 0, 0], ["Mo", "2c", 0, 0.5, 0.25], ["Co", "2d", 0, 0.5, 0.75], ["P", "4e", 0, 0, 0.3492]], "relaxed_in": "r²SCAN", "starting_structure": "a calculated one from the Alexandria database"}, "ground_state": {"method": "r²SCAN", "program": "dft", "energy_above_hull_meV_per_atom": 39, "magnetic_order": "antiferromagnetic"}, "notes_on_the_results": {"notes": ["With 2% less and more volume (steps of 0.02 in ln V), and the shape and atoms relaxed, in the same magnetic order, the pressure changes by +1.76 and −1.61 GPa, which is a bulk modulus of 84.1 GPa. Each 1% of volume changes a by 0.25% and c by 0.50%.", "The integral of the spin density's size, which is 0.33 μB per atom, changes by −1.98% when squeezed and by +1.85% when stretched, so d ln m/d ln V is 0.96."]}, "run_times": {"this_property": ["r²SCAN relaxation in a fixed cell, 6 runs (10 atoms, 480 k-points, spin-polarised): from 16 s (2 steps) to 60 s (3 steps) on 16 vCPUs, summing to 3.2 min."]}}